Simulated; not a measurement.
{"formula": "Sc2IrGa2", "space_group": "P4/mbm", "property": "Bader charges", "method": {"name": "r²SCAN, with Bader's analysis of the density", "program": "our DFT code", "known_error": "In our tests on over 100 crystals, our DFT code's and VASP's mean charges of an element differed by 0.01 e in the median, and by about 0.3 e at most, in perchlorates, where our DFT code's match a calculation with all the electrons."}, "notes": ["A Bader charge is not an oxidation state: in a salt it's usually smaller, and in an alloy it also counts how the atoms share the space.", "Our own script averages the atoms' charges, and gives any maximum of the density on a bond between two like atoms of a non-metal or metalloid to those atoms.", "Electrons between the atoms, as in an electride, count as an atom's unless the density has a maximum there.", "The values leave out spin–orbit coupling."], "structure": {"cell": {"a": 6.677, "c": 3.888}, "sites": [["Sc", "4g", 0.1748, 0.6748, 0], ["Ir", "2b", 0, 0, 0.5], ["Ga", "4h", 0.3688, 0.8688, 0.5]], "relaxed_in": "r²SCAN", "starting_structure": "a calculated one from the Alexandria database"}, "values": {"mean_charges_e": {"Sc": 1.56, "Ir": -1.53, "Ga": -0.79}, "mean_basin_volumes_Å3": {"Sc": 11.1, "Ir": 26.9, "Ga": 18.8}}, "ground_state": {"method": "r²SCAN", "program": "our DFT code", "energy_above_hull_meV_per_atom": 80, "magnetic_order": "none"}, "run_times": {"this_property": ["Our DFT code, r²SCAN single point with Bader charges (10 atoms, 504 k-points): 29 s on 4 vCPUs (Intel Xeon)."]}}